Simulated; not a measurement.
{"formula": "La3Mg2In", "space_group": "P4/mmm", "property": "plasma frequency and Fermi velocity", "method": {"name": "r²SCAN", "program": "The DFT code and BoltzTraP2 26.3.1", "known_error": "In our tests on 28 metals, its plasma frequencies missed the measured ones by 13% in the median and were mostly too high, most of all in the magnets Fe and FeSn, at 1.7 and 2.6 times the measured."}, "notes": ["BoltzTraP2 interpolated the bands from 126 irreducible k-points. The sums over the Fermi surface are at 300 K, without spin–orbit coupling. The plasma frequency is Drude's, unscreened. All electrons are taken to have one mean free path λ, which isn't calculated. Correlations that make electrons heavier are left out.", "These are the figures of the magnetic order that is given, and can change much with that order."], "caution": "The crystal's structure or ground state is in some doubt; see the notes after the results.", "values": {"plasma_frequency_eV": 2.84, "rms_fermi_velocity_1e5_m_per_s": 2.9, "resistivity_times_mean_free_path_1e-16_ohm_m2": 20.4, "lowest_plasma_frequency_eV": 2.68, "highest_plasma_frequency_eV": 3.15, "resistivity_times_mean_free_path_along_best_axis_1e-16_ohm_m2": 18.4, "resistivity_times_mean_free_path_along_worst_axis_1e-16_ohm_m2": 21.5, "spin_polarisation_of_current_percent": -5}, "structure": {"cell": {"a": 3.964, "c": 11.996}, "sites": [["La", "1a", 0, 0, 0], ["La", "2g", 0, 0, 0.3368], ["Mg", "2h", 0.5, 0.5, 0.1644], ["In", "1d", 0.5, 0.5, 0.5]], "relaxed_in": "r²SCAN", "starting_structure": "a calculated one from the Alexandria database"}, "ground_state": {"method": "r²SCAN", "program": "dft", "energy_above_hull_meV_per_atom": 34, "magnetic_order": "ferromagnetic", "kind_of_order_is_decided_in_this_method": false}, "notes_on_the_results": {"notes": ["The plasma frequency is 2.68 eV in the ab plane and 3.15 along c, with a root mean square of 2.84.", "The resistivity times λ is 21.5 × 10⁻¹⁶ Ω m² in the ab plane and 18.4 along c, with a harmonic mean of 20.4.", "The mean plasma frequency is 1.96 eV for the majority spin and 2.06 eV for the minority spin, which add in squares. In these sums the two spins have 0.55 and 0.60 states per eV and atom, with root-mean-square velocities of 2.90 and 2.91 × 10⁵ m/s. With one relaxation time, the current's spin polarisation is 5%, in favour of the minority spin.", "The remaining notes are on the crystal's structure and ground state.", "Another structure of this formula, one from Alexandria in space group Cmmm, lies 15 meV per atom below the crystal.", "The magnetic order is undecided, since the lowest states are too close to rank with confidence. DFT often gives a metal weak moments that the real one lacks, so this one's may not be real."]}, "run_times": {"this_property": ["r²SCAN single point with band energies, 3 runs (6 atoms, 486 k-points, spin-polarised): from 31 s (bands at 126 k-points) to 80 s (bands at 320 k-points) on 16 vCPUs (Intel Xeon), summing to 2.5 min.", "BoltzTraP2, band interpolation and Boltzmann transport, 2 runs (6 atoms, 14 bands): 6 s (56 irreducible k-points) and 7 s (126 irreducible k-points) on 4 vCPUs (AMD EPYC).", "Together these used 41 vCPU-minutes."]}}